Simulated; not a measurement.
{"formula": "C10H10N2O3", "space_group": "P-1", "property": "Bader charges", "method": {"name": "r²SCAN+rVV10, with Bader's analysis of the density", "program": "our DFT code", "known_error": "In our tests on over 100 crystals, our DFT code's and VASP's mean charges of an element differed by 0.01 e in the median, and by about 0.3 e at most, in perchlorates, where our DFT code's match a calculation with all the electrons."}, "notes": ["Sites are numbered by element in the order of the structure's list, and are given only where an element's atoms differ by 0.05 e or more.", "A Bader charge is not an oxidation state: in a salt it's usually smaller, and in an alloy it also counts how the atoms share the space.", "Our own script averages the atoms' charges, and gives any maximum of the density on a bond between two like atoms of a non-metal or metalloid to those atoms.", "The remaining notes are on the crystal's structure and ground state.", "In a crystal of molecules, the gap in r²SCAN+rVV10 was typically 35 to 45% narrower than by G₀W₀ in our tests."], "values": {"mean_charges_e": {"C": 0.33, "H": 0.32, "O": -1.27, "N": -1.35}, "charges_of_unlike_sites_e": {"C1": 0.01, "C2": 0.45, "C3": -0.04, "C4": 0.49, "C5": 0.6, "C6": 1.81, "C7": 0.02, "C8": -0.02, "C9": -0.02, "C10": -0.03, "H1": 0.1, "H2": 0.54, "H3": 0.61, "H4": 0.5, "H5": 0.09, "H6": 0.09, "H7": 0.62, "H8": 0.09, "H9": 0.5, "H10": 0.08, "N1": -1.38, "N2": -1.32}, "mean_basin_volumes_Å3": {"C": 9.2, "H": 3.8, "O": 17.0, "N": 14.3}}, "structure": {"cell": {"a": 7.445, "b": 7.213, "c": 8.632, "alpha": 65.92, "beta": 86.34, "gamma": 83.4}, "sites": [["C", "2i", 0.0099, 0.2261, 0.1986], ["C", "2i", 0.1044, 0.2054, 0.058], ["C", "2i", 0.107, 0.185, 0.3455], ["C", "2i", 0.1622, 0.6896, 0.1033], ["C", "2i", 0.1801, 0.7055, 0.817], ["C", "2i", 0.2483, 0.6454, 0.2712], ["C", "2i", 0.2614, 0.6679, 0.9712], ["C", "2i", 0.2889, 0.1211, 0.3534], ["C", "2i", 0.29, 0.1398, 0.0677], ["C", "2i", 0.3797, 0.0961, 0.215], ["H", "2i", 0.0396, 0.2043, 0.4537], ["H", "2i", 0.0911, 0.2481, 0.8064], ["H", "2i", 0.2109, 0.388, 0.5604], ["H", "2i", 0.2198, 0.6909, 0.5829], ["H", "2i", 0.3602, 0.0927, 0.4674], ["H", "2i", 0.3597, 0.1263, 0.9582], ["H", "2i", 0.3864, 0.312, 0.6619], ["H", "2i", 0.4042, 0.6205, 0.9892], ["H", "2i", 0.404, 0.6064, 0.7133], ["H", "2i", 0.5223, 0.0424, 0.2244], ["O", "2i", 0.1418, 0.6508, 0.3883], ["O", "2i", 0.2694, 0.2691, 0.6516], ["O", "2i", 0.4167, 0.606, 0.277], ["N", "2i", 0.0155, 0.2503, 0.911], ["N", "2i", 0.2765, 0.6788, 0.6915]], "relaxed_in": "r²SCAN+rVV10", "starting_structure": "a measured one from the Crystallography Open Database"}, "ground_state": {"method": "r²SCAN+rVV10", "program": "our DFT code", "energy_above_hull_meV_per_atom": 137, "magnetic_order": "none"}, "notes_on_the_results": {"notes": ["The remaining notes are on the crystal's structure and ground state.", "Its volume ends 7% smaller than in the measured structure from which it began. The calculation leaves out thermal and zero-point expansion."]}, "run_times": {"this_property": ["Our DFT code, r²SCAN+rVV10 single point with Bader charges (50 atoms, 120 k-points): 22 s on 16 vCPUs (AMD EPYC)."]}}